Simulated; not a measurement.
{"formula": "BiMgVO5", "space_group": "P2_1/c", "property": "point defect", "of": {"defect": "Pb on Bi's site"}, "method": {"name": "r²SCAN supercell at one k-point, searched from several starting structures in PBEsol, relaxed in VASP, given its energies by single points in our DFT code, corrected for its size, and set against HSE06's band edges", "program": "VASP 6.6.1 for the supercells' structures, with our DFT code for their energies, our DFT code for the band edges and the permittivity, and pydefect 0.10.1 for the correction", "known_error": "Twenty-four acceptors' levels were 0.26 eV from measured ones on average, and mostly too deep, and localised holes were up to 0.8 eV too deep; formation energies were 0.5 eV off for Schottky and Frenkel pairs, nearly all in halides, and a like calculation of neutral oxygen vacancies was 0.8 eV off. All those tests but the oxygen vacancies' had VASP's energies for the supercells, and not our DFT code's. The cells weren't relaxed again in our DFT code, which would usually change the energies only slightly."}, "notes": ["Charges from +1 to −1 were calculated, in a supercell of 96 atoms whose images lie 10.4 Å apart. There, at one mean-value k-point, away from Γ, VASP relaxed nine defect structures with PBEsol, and then, with r²SCAN, the best at each charge that the defect held. A relaxation stops, often at its first step in the second functional, once it is predicted to gain under 4 meV more in the first or 8 meV in the second, and that gain is counted. One that runs out of steps may have up to 50 meV left. The size correction (after Kumagai and Oba) uses a static permittivity of 9 to 22 by axis.", "Spin–orbit coupling is left out, and could move a level in the 6p shell of Pb by half an eV or more, though hardly one in its 6s shell.", "The remaining notes are on the crystal's structure and ground state.", "With spin–orbit coupling a gap in r²SCAN is usually too narrow, so it needn't be nearer the real one than the gap without."], "caution": "Some of these results are doubtful; see the notes after them.", "values": {"host_band_gap_eV": 4.4, "stable_charges": [1, 0, -1], "transition_levels": [{"charges": "+1/0", "above_valence_band_eV": null, "below_conduction_band_eV": null}, {"charges": "0/-1", "above_valence_band_eV": 1.36, "below_conduction_band_eV": 3.03, "kind": "hole localised at the defect"}], "formation_energy_with_fermi_level_at_valence_band_top_eV": {"+1": 0.09, "0": 1.19, "-1": 2.55}, "formation_energy_with_fermi_level_in_mid_gap_eV": 0.35, "growth_for_these_energies": {"favours_the_defect": "most", "chemical_potentials_from_elements_at_0_K_eV": {"Pb": -1.52, "Bi": -1.69}, "in_equilibrium_with": ["O₂ gas at 1000 K and 1 bar", "solid MgO from the Materials Project", "solid Pb₄V₂O₉", "solid PbMg₂V₂O₈ (structure by analogy)"]}, "unpaired_electrons": {"+1": 0, "0": 1, "-1": 0}}, "structure": {"cell": {"a": 5.31, "b": 11.605, "c": 7.847, "beta": 113.03}, "sites": [["Bi", "4e", 0.0656, 0.0947, 0.1796], ["Mg", "4e", 0.4491, 0.079, 0.8236], ["V", "4e", 0.1897, 0.6492, 0.9732], ["O", "4e", 0.1493, 0.1729, 0.6311], ["O", "4e", 0.2373, 0.0261, 0.9837], ["O", "4e", 0.2569, 0.5731, 0.1741], ["O", "4e", 0.2958, 0.5699, 0.8261], ["O", "4e", 0.3261, 0.7145, 0.5155]], "relaxed_in": "r²SCAN", "starting_structure": "a calculated one from the Materials Project"}, "ground_state": {"method": "r²SCAN", "program": "our DFT code", "energy_above_hull_meV_per_atom": 0, "magnetic_order": "none"}, "notes_on_the_results": {"notes": ["Aligned by the mean electrostatic potential, HSE06's valence-band top lies 0.50 eV below r²SCAN's, and its conduction-band bottom 0.45 eV above r²SCAN's, whose gap is 3.44 eV with the supercell's settings. These values leave out spin–orbit coupling, which narrows the ground state's gap by 0.11 eV. Unless it is said below, a deep level stays put while those edges move, so its depth changes by that edge's shift.", "The formation energies and levels are from single points in our DFT code with r²SCAN, at the same k-point, on the structures that VASP relaxed: the perfect cell's and the defect's at charges of +1, 0 and −1, and also as the trapped hole distorts it. The elements' energies are our DFT code's too, as the chemical potentials are. The structures, the spins, the orbitals that decide which states count and the relaxation that follows a capture are VASP's. So are r²SCAN's own gap and band edges above, and the energy by which the perfect crystal traps a carrier, which therefore compares only roughly with the energies here.", "The level (+1/0) isn't settled, since if the localised hole comes out too deep, it comes out too near the valence band. The crossing (+1/−1) doesn't depend on that, and lies 1.23 eV above the valence-band top. At the level (0/−1) the hole is localised on and around one Pb (one with 4 O neighbours). Its energy is taken from the orbital that it empties, in the distorted cell with that orbital filled, since r²SCAN would spread it out, and moves with the valence-band top from r²SCAN to HSE06. In our tests holes that spread this far over their neighbours came out 0.2 to 0.3 eV too deep in a cell of the usual size.", "At a charge of −1, it has 6 O at 2.35 to 2.74 Å, where Bi had 6 O at 2.14 to 2.78 Å. At a charge of +1, it has 6 O at 2.15 to 2.57 Å, where Bi had 5 O at 2.14 to 2.47 Å. At a charge of 0 the defect has the localised hole. 33% of its orbital is on one Pb, with 35% in all on three O nearby. The Pb's 4 bonds to O, of 2.35 to 2.59 Å, shorten by between 0.11 and 0.22 Å. The Pb moves 0.22 Å relative to those neighbours.", "The following capture's numbers are only for information, and aren't settled, since the carrier is loosely trapped, and in GaN such a one's emission came out 0.8 eV too low. At a charge of 0 the defect can capture an electron from the conduction-band bottom, which frees 3.03 eV. The atoms then move, by 4.0 amu^½ Å in mass-weighted distance, and give 0.92 eV to phonons, so the emission peaks at 2.11 eV. Of that relaxation, 0.31 eV is the correction for the cell's size, mostly for the ions' polarisation beyond it. The motion and its forces are only those within the cell. By the forces that set off that motion, the phonons' mean energy is 59 meV, and so the Huang–Rhys factor is 16. That makes the band 0.55 eV wide at half its height in the cold, and 0.61 eV at 300 K. The two states' parabolas cross 1.2 eV up, which is the classical barrier to capture without light. Any error in HSE06's gap passes into these energies.", "By this method a hole also traps itself in the perfect crystal, by 0.47 eV, so no more than the rest of its depth binds it to the defect.", "These numbers aren't settled, and are only for information. Counted from the valence-band top, the runs put the level (+1/0) at 1.10 eV.", "O₂ is taken as no richer than at 1000 K and 1 bar, and all else is at 0 K. With the Fermi level less than 1.85 eV below the conduction-band bottom its energy is below zero, so it would form until it had pushed the Fermi level back.", "The charge 0 is stable by only 0.13 eV, which is within this method's error, so it may not be stable at all. Only the nearest neighbours are listed, so longer bonds may be left out. In such a compound of Bi and V, HSE06's gap may be too wide as well as too narrow, and the levels' depths err with it. The edges' error also passes into the formation energies of charged states, and of those with a shallow or localised carrier.", "The remaining notes are on the crystal's structure and ground state.", "Learned potentials relaxed some other structures of this formula and put them higher, and DFT didn't calculate them, so one may still be lower.", "The ground state's band edges weren't searched for again with spin–orbit coupling, so its gap with that may be too wide.", "Without spin–orbit coupling, a wide gap in r²SCAN of an oxide of Bi is typically within about 10% of the measured edge of absorption."]}, "run_times": {"this_property": ["Our DFT code, r²SCAN single point (32 atoms, 24 k-points): 20 s on 4 vCPUs (AMD EPYC).", "Our DFT code, HSE06 single point with band energies (32 atoms, 12 k-points, bands at 5 k-points): 3.6 min on 16 vCPUs (AMD EPYC).", "Our DFT code, r²SCAN single point with band energies (32 atoms, 48 k-points, bands at 4 k-points): 12 s on 16 vCPUs (AMD EPYC).", "Our DFT code, r²SCAN DFPT Γ-point phonons, permittivity and Born charges with their ground state (32 atoms, 24 k-points, further k-points of its own for the field's response): 99 s on 16 vCPUs (AMD EPYC).", "pydefect, finite-size charge corrections, 16 runs: 2 to 4 s each on 4 vCPUs, summing to 38 s.", "Our DFT code, r²SCAN single point, 5 runs (96 atoms, 1 k-point): from 33 s (charged cell) to 98 s on 4 vCPUs (Intel Xeon), summing to 4.9 min.", "Our DFT code, r²SCAN single point with band energies (32 atoms, 48 k-points, bands at 13 k-points): 83 s on 4 vCPUs (Intel Xeon).", "Its runs, timed or not, include those on the perfect crystal, and any on an element, but not those behind its hull of competing phases."]}}